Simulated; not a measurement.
{"formula": "PdSi", "space_group": "Pnma", "property": "core-level shift in X-ray photoemission", "of": {"line": "Si 2p", "reference": "silicon, in space group 227"}, "method": {"name": "r²SCAN without spin–orbit coupling, with a core electron lifted to the Fermi level on one atom in a supercell of 32 atoms, and the valence electrons relaxed (ΔSCF). Our own script subtracts the reference crystal's result", "program": "VASP 6.6.1, with our DFT code and pydefect 0.10.1 for a charged supercell's images", "known_error": "In our tests on 43 lines of metals it missed the measured shifts by 0.3 eV on average, and Pd's and Pt's in intermetallics were about 0.6 too high."}, "notes": ["The reference is counted from its valence band's top, so the shift is higher than it would be from its Fermi level, by up to its gap. The reference's hole is corrected for its periodic images, and that is subtracted with it.", "A positive shift is a higher binding energy than the reference's. The initial-state part is from the level's depth in the ground state, and the screening part is positive where the hole is screened less well than in the reference. Satellites, vibrations and surfaces are left out.", "The level's depth is from the crystal's own cell, and the screening part from two runs of the supercell with the same settings, with the hole and without. There the hole's atom is a species of its own, and the others may have softer PAW files.", "The reference was calculated at its measured structure."], "structure": {"cell": {"a": 5.582, "b": 3.451, "c": 6.132}, "sites": [["Pd", "4c", 0.0029, 0.25, 0.1912], ["Si", "4c", 0.1761, 0.25, 0.5723]], "relaxed_in": "r²SCAN", "starting_structure": "a measured one from the Crystallography Open Database"}, "values": {"binding_energy_from_the_fermi_level_eV": 99.74, "binding_energy_shift_eV": 0.95, "initial_state_part_eV": 1.49, "screening_part_eV": -0.54, "counted_from": "the Fermi level", "reference_counted_from": "the valence band's top"}, "ground_state": {"method": "r²SCAN", "program": "our DFT code", "energy_above_hull_meV_per_atom": 2, "magnetic_order": "none"}, "run_times": {"this_property": ["Our DFT code, r²SCAN DFPT permittivity and Born charges with their ground state (2 atoms, 9×9×9 k-mesh, 9×9×9 k-mesh for the density and further k-points of its own for the field's response): 3 s on 4 vCPUs (AMD EPYC).", "pydefect, image-charge correction: 2 s on 4 vCPUs (AMD EPYC).", "Its runs, timed or not, include those on its reference."]}}